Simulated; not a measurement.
{"formula": "K2PuBr5", "space_group": "Pnma", "property": "relaxed structure and formation energy", "method": {"name": "r²SCAN+U (U = 1 eV on Pu)", "program": "dft", "known_error": "On 18 oxides and halides of Np and Pu in our tests, each left out of the fit of its elements' energies, it missed measured formation enthalpies by 0.04 eV per atom on average, but, partly against estimated enthalpies, it put some halides 0.05 to 0.27 too low."}, "notes": ["A learned potential took the relaxation's first steps, and DFT finished it. No distortion of lower symmetry was looked for, except any that an order of spins or orbitals brings, so the crystal may be unstable against one.", "The values with spin–orbit coupling rest on a further run, with no atom moved and the spins started along c. All the others leave it out.", "The hull is built from a list of measured and predicted phases of these elements, in the same method. Most of those were relaxed by a learned potential and then loosely by DFT, which in a few left the potential's cell as it was.", "The energies of the metals with a U, and of O₂, F₂ and Cl₂, each have a shift that is fitted to measured formation enthalpies.", "The density takes Pu's mass number as 244.", "A label such as Br1 counts that element's sites, in the structure's order.", "The formation energy is relative to bcc K, Pu's fitted energy and solid Br₂.", "Our list of phases has no other structure of this formula, so none was compared.", "The moments on plutonium are the spins alone, without the orbital moment, which opposes the spin and is usually as large or larger. The real moments on plutonium, and their order, may be quite different, or they may vanish. With five 5f electrons plutonium's real moment is about 1 μB at most, and with six it is zero, so a larger spin here doesn't mean a larger real moment.", "Plutonium has no stable isotope, so this crystal is radioactive.", "The formation energy isn't corrected for spin–orbit coupling.", "In our tests on NpO₂ and PuO₂, the gap in r²SCAN+U was 0.9 to 1.4 eV too narrow (against the measured gaps in McCleskey et al., J. Appl. Phys. 113, 013515, 2013).", "With spin–orbit coupling a gap in r²SCAN+U is usually too narrow, so it needn't be nearer the real one than the gap without.", "r²SCAN+U can choose the wrong magnetic order, or give one to a crystal that really has none."], "caution": "Some of these results are doubtful; see the notes after them.", "values": {"formation_energy_eV_per_atom": -2.038, "energy_above_hull_meV_per_atom": 0, "band_gap_eV": 1.79, "gap_is_direct": true, "least_direct_gap_eV": 1.79, "density_g_per_cm3": 4.61, "volume_Å3_per_atom": 32.48, "magnetic_order": "ferromagnetic", "kind_of_order_is_decided_in_this_method": false, "net_moment_μB_per_formula_unit": 5.0, "band_gap_with_spin_orbit_eV": 1.66, "dimensions_of_bonding": 3, "is_polar": false, "nearest_neighbours_Å": {"Pu–Br": 2.91, "K–Br": 3.33}, "neighbours": {"K": "9 Br (8 at 3.33 to 3.53 and 1 at 4.05 Å)", "Pu": "7 Br at 2.91 to 3.00 Å", "Br1": "1 Pu at 3.00 Å and 4 K (2 at 3.33 and 2 at 3.35 Å)", "Br2": "1 Pu at 2.92 Å and 4 K (2 at 3.42 and 2 at 3.51 Å)", "Br3": "1 Pu at 2.91 Å and 4 K (2 at 3.35 and 2 at 3.37 Å)", "Br4": "2 Pu at 2.99 Å (106° apart) and 3 K (1 at 3.51, 1 at 3.53 and 1 at 4.05 Å)"}, "lowest_mixture_of_other_formulas": [{"formula": "KBr", "space_group": "Fm-3m", "share_of_atoms": 0.5, "formation_energy_eV_per_atom": -1.988, "structure_is_from": "the Materials Project"}, {"formula": "PuBr3", "space_group": "C2/m", "share_of_atoms": 0.5, "formation_energy_eV_per_atom": -1.983, "structure_is_from": "the Materials Project"}], "energy_above_that_mixture_meV_per_atom": -53}, "structure": {"cell": {"a": 13.375, "b": 9.222, "c": 8.426}, "sites": [["K", "8d", 0.1707, 0.0053, 0.0578], ["Pu", "4c", 0.0034, 0.25, 0.5716], ["Br", "4c", 0.0071, 0.25, 0.927], ["Br", "4c", 0.1834, 0.25, 0.3759], ["Br", "4c", 0.293, 0.25, 0.8383], ["Br", "8d", 0.0776, 0.5424, 0.6696]], "relaxed_in": "r²SCAN+U (U = 1 eV on Pu)", "before_relaxation": {"source": "a calculated one from the Alexandria database", "space_group": "Pnma", "cell": {"a": 13.712, "b": 9.174, "c": 8.555}, "sites": [["K", "8d", 0.1707, 0.0039, 0.054], ["Pu", "4c", 0.0023, 0.25, 0.5661], ["Br", "4c", 0.0075, 0.25, 0.9183], ["Br", "4c", 0.1789, 0.25, 0.3748], ["Br", "4c", 0.2972, 0.25, 0.8399], ["Br", "8d", 0.0796, 0.5408, 0.6636]]}}, "notes_on_the_results": {"notes": ["The lowest orders that were compared lie within 1 meV per magnetic atom of each other, so in this method the crystal would order only below about 10 K, if at all, unless other pairs of spins couple more strongly.", "Through its 7 Br, Pu shares edges with 2 Pu. That count leaves out K.", "The relaxed crystal is itself among the listed phases, one built by analogy with a form of K₂UBr₅.", "The magnetic order is undecided, since the lowest states are too close to rank with confidence.", "Occupations of the f shells' natural orbitals, out of 1 for each spin, with U = 1 eV on Pu: Pu, majority 1.00, 0.99 × 4, 0.08, 0.05 and minority 0.04, 0.03, 0.02 × 3, 0.01 × 2. These 5f orbitals are found without spin–orbit coupling, which would mix them, so the real states are combinations of them.", "The electrons with a U may settle in several states, and this is the lowest that a search found in this cell.", "The band gap is direct, at Γ. Both edges of the gap belong to the majority spin.", "Its band edges weren't searched for again with spin–orbit coupling, so its gap with that may be too wide."]}, "run_times": {"relaxation_and_ground_state": ["The learned potential PET-OMat, first guess at the structure, which DFT may not use (32 atoms): 4 s on 4 vCPUs (AMD EPYC).", "r²SCAN+U single point, 17 runs (spin-polarised): from 33 s (32 atoms, 12 k-points, light settings) to 5.2 min (32 atoms, 54 k-points) on 16 vCPUs, summing to 27 min.", "r²SCAN+U single point (64 atoms, 3×3×3 k-mesh, spin-polarised): 4.6 min on 32 vCPUs (Intel Xeon).", "r²SCAN+U single point, 2 runs (32 atoms, 8 k-points, spin-polarised, light settings): 2.1 to 2.6 min each on 4 vCPUs (Intel Xeon).", "r²SCAN+U search for the lowest filling of the orbitals, 2 runs (32 atoms, 4 k-points, spin-polarised, light settings): 79 s to 6.7 min each on 4 vCPUs (Intel Xeon).", "r²SCAN+U relaxation (32 atoms, 12 k-points, spin-polarised, 6 steps): 4.6 min on 16 vCPUs (Intel Xeon).", "r²SCAN+U single point with band energies, 3 runs (32 atoms, spin-polarised): from 83 s (54 k-points, bands at 19 k-points) to 12 min (54 k-points, bands at 75 k-points) on 16 vCPUs, summing to 15 min.", "r²SCAN+U+SOC single point with band energies (32 atoms, 8 k-points, bands at 14 k-points): 9.1 min on 32 vCPUs (Intel Xeon).", "Together these used 20 vCPU-hours."]}}